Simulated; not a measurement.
{"formula": "Sc10Sb3Te3", "space_group": "P-62m", "property": "magnetic ground state among collinear orders", "method": {"name": "r²SCAN", "program": "dft", "known_error": "On metals with no moment on V to Ni or in an f shell in our tests, it told rightly whether a magnet has a net moment or is an antiferromagnet in 4 of 7, gave moments to 7 of 18 that have no magnetic order, and made weak magnets' moments several times too large. Its competing phases and elements may have used one too. Put on one zero, their energies agreed within 0.13 meV per atom in nine of ten, but about one magnetic run in fifty ended in another state."}, "notes": ["The moments are spins alone, and a site's is that within a sphere whose radius is about 0.4 of its atom's shortest bond.", "A label such as Sc3 counts that element's sites, in the structure's order.", "The values with spin–orbit coupling rest on a further run, with no atom moved and the spins started along c. All the others leave it out.", "r²SCAN can give a metal moments that are too large, or that the real one lacks, and can choose the wrong order."], "caution": "Some of these results are doubtful; see the notes after them.", "structure": {"cell": {"a": 8.495, "c": 5.839}, "sites": [["Sc", "3f", 0.2522, 0, 0], ["Sc", "3g", 0.7471, 0, 0.5], ["Sc", "4h", "1/3", "2/3", 0.2513], ["Sb", "3f", 0.6163, 0, 0], ["Te", "3g", 0.3823, 0, 0.5]], "relaxed_in": "r²SCAN", "starting_structure": "a calculated one from the Alexandria database"}, "values": {"magnetic_order": "antiferromagnetic", "kind_of_order_is_decided_in_this_method": true, "net_moment_μB_per_formula_unit": 0.0, "site_moments_μB": {"Sc3": [0.29, -0.29]}, "with_spin_orbit": {"sizes_of_spin_moments_μB": {"Sc": {"from": 0.0, "to": 0.29}}}, "without_it_on_the_same_k_points": {"sizes_of_spin_moments_μB": {"Sc": {"from": 0.0, "to": 0.29}}}, "list_of_orders": [{"order": "the ground state's order (spins opposed in half of the Sc3–Sc3 pairs at 2.93 Å, all at 4.90 Å and half at 5.71 Å)", "energy_meV_per_magnetic_atom": -3.0}, {"order": "spins opposed in half of the Sc3–Sc3 pairs at 2.93 Å, 2/3 at 4.90 Å and half at 5.71 Å", "energy_meV_per_magnetic_atom": -2.7}, {"order": "spins opposed in none of the Sc3–Sc3 pairs at 2.93 Å, all at 4.90 Å and all at 5.71 Å", "energy_meV_per_magnetic_atom": -2.4}, {"order": "spins opposed in none of the Sc3–Sc3 pairs at 2.93 Å, 2/3 at 4.90 Å and 2/3 at 5.71 Å", "energy_meV_per_magnetic_atom": -1.0}, {"order": "parallel spins", "energy_meV_per_magnetic_atom": 0}]}, "ground_state": {"method": "r²SCAN", "program": "dft", "energy_above_hull_meV_per_atom": 64}, "notes_on_the_results": {"notes": ["By their coarse meshes of k-points, the list's energies can be several meV off.", "Spins are parallel out to 2.90 Å, and opposed in all of the Sc3–Sc3 pairs at 2.93 Å. The pairs that Te bridges at over 140° are Sc–Te–Sc at 5.70 Å (141°), all opposed.", "This is the lowest state found from 19 collinear starts. The list's distances and energies, per magnetic atom, are from rougher runs with fewer k-points, on the structure relaxed from parallel spins. With the two compared states relaxed and with the full k-points, this state lies 6.8 meV per magnetic atom below parallel spins. The list leaves out further states, from −0.6 up. The atoms that count as magnetic here are 2/5 of the Sc."]}}